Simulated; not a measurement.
{"formula": "MnPt15In4", "space_group": "P4/mmm", "property": "orbital make-up of the electronic states", "method": {"name": "r²SCAN, with Löwdin's projections of the states", "program": "our DFT code", "known_error": "In our tests on 61 crystals, our DFT code and VASP agreed within 0.05 eV on a centre and 1 point on a share nine times in ten, but another choice of orbitals often changes a share by 10 to 60% of itself, and typically moves a centre by 0.1 eV, or by 0.3 for an early metal's d and 0.7 for a metal's p."}, "notes": ["Our DFT code projects the states on free atoms' orbitals, made orthogonal by Löwdin's method, and our own script averages over energy, so counts and shares are approximate.", "A shell's centre is the mean energy of the middle 80% of its filled states, over all its element's atoms, and its marks are the means around their 10% and 90% points. Its count includes its share of the bonds, so a formally empty shell has one too.", "Energies are from the Fermi level, and states are counted down to −12 eV, or −17 for In 5s and In 5p. A shell may have gaps between its marks, so its centre is a mean and needn't be a level. Weight in a distant band can pull a mark far out, and the centre too.", "Densities of states are of both spins, and are converged to about 5%, except beside narrow peaks and in dips. Those at the Fermi level are averaged over about 0.1 eV, so beside a steep edge they take in its tail.", "The rest of the states lies in shells that aren't named, such as most elements' outer s, or in no orbital, as between the atoms. Most metals' empty p shells aren't projected on, so their neighbours' counts and shares take in part of that weight.", "These states are calculated without spin–orbit coupling, which would split In 5p and Pt 5d.", "The remaining notes are on the crystal's structure and ground state.", "r²SCAN can give a metal moments that are too large, or that the real one lacks, and can choose the wrong order."], "caution": "The crystal's structure or ground state is in some doubt; see the notes after the results.", "values": {"filled_shells": {"Mn 3d": {"electrons_per_atom": 5.5, "centre_eV": -2.83, "lower_mark_eV": -5.1, "upper_mark_eV": -0.9}, "Pt 5d": {"electrons_per_atom": 9.0, "centre_eV": -3.2, "lower_mark_eV": -5.6, "upper_mark_eV": -1.0}, "In 5s": {"electrons_per_atom": 1.2, "centre_eV": -6.43, "lower_mark_eV": -9.2, "upper_mark_eV": -0.6}, "In 5p": {"electrons_per_atom": 2.1, "centre_eV": -4.75, "lower_mark_eV": -7.7, "upper_mark_eV": -1.6}}, "states_at_the_fermi_level_per_eV_per_atom": 0.85, "mean_states_per_eV_per_atom_in_ranges_from_the_fermi_level": {"−1.5 to 0 eV": 0.97, "−0.3 to 0 eV": 0.8, "0 to 0.3 eV": 0.65, "0 to 1.5 eV": 0.27}, "shares_at_the_fermi_level_percent": {"Pt 5d": 83, "In 5s": 4, "In 5p": 2, "Mn 3d": 2, "the rest": 9}, "states_at_the_fermi_level_per_eV_per_atom_of_its_element": {"Mn 3d": 0.37, "Pt 5d": 0.93, "In 5s": 0.16, "In 5p": 0.099}}, "structure": {"cell": {"a": 3.998, "c": 19.935}, "sites": [["Mn", "1a", 0, 0, 0], ["Pt", "1c", 0.5, 0.5, 0], ["Pt", "2e", 0, 0.5, 0.5], ["Pt", "2h", 0.5, 0.5, 0.1965], ["Pt", "2h", 0.5, 0.5, 0.3988], ["Pt", "4i", 0, 0.5, 0.0951], ["Pt", "4i", 0, 0.5, 0.2977], ["In", "2g", 0, 0, 0.197], ["In", "2g", 0, 0, 0.399]], "relaxed_in": "r²SCAN", "starting_structure": "a calculated one from the Alexandria database"}, "ground_state": {"method": "r²SCAN", "program": "our DFT code", "energy_above_hull_meV_per_atom": 4, "magnetic_order": "ferromagnetic", "kind_of_order_is_decided_in_this_method": false}, "notes_on_the_results": {"notes": ["Within 1.5 eV of the Fermi level the density of states, per eV and atom and averaged over about 0.1 eV, is highest (1.51) at the lower end of that range. Within 1.5 eV of the Fermi level it is lowest (0.082) at +1.00 eV.", "The remaining notes are on the crystal's structure and ground state.", "The magnetic order is undecided, since the lowest states are too close to rank with confidence."]}, "run_times": {"this_property": ["Our DFT code, r²SCAN single point with density of states (20 atoms, 243 k-points, 1,156-point k-mesh for the density of states, spin-polarised): 3.5 min on 16 vCPUs (Intel Xeon)."]}}